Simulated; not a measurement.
{"formula": "Nb21S8", "space_group": "I4/m", "property": "lattice thermal conductivity", "of": {"temperature_K": 300}, "method": {"name": "the phonons' Boltzmann equation with three-phonon, four-phonon and isotope scattering but none by electrons, and wave-like tunnelling between branches, on forces from r²SCAN", "program": "The DFT code, phono3py 4.13 and FourPhonon 1.3, with our own scripts for the force constants", "known_error": "In our test on six metals, against the lattice's part in published calculations that have the electrons' scattering, three came within 15% and three were about 2 to 4 times too high, and four carbides and nitrides that we checked for their high values were 4 to 9 times too high."}, "notes": ["The conductivity is a mean over directions, for the perfect lattice as it is at 0 K, whether or not that survives to this temperature.", "The force constants were fitted to the forces in 50 randomly displaced supercells, without the long-range forces of Born charges, which need a gap.", "In r²SCAN the crystal has no gap, or one of under 0.1 eV. Heat that electrons carry, which is most of a good metal's, is left out, and so is their scattering of phonons. In our test, InAs, InSb and black phosphorus, whose calculated gaps are under 0.1 eV, came within 13% of their measured conductivities. Cu, TiC and θ-TaN came within 15% of the lattice's part in published calculations that have that scattering, but W was 4 times as high. Al was about 2 to 3.5 times as high as published even without it. TiN, HfN, TaC and NbC, which were checked for their high values, were 4 to 9 times as high as published lattice parts.", "The strongest bonds set the cubic forces' share, which says little of a loosely held atom.", "The carriers' medians are weighted by the heat that each mode carries, and that of the free path needn't be the product of the other two. These medians follow whichever modes still carry the heat, so more scattering can raise them.", "The carriers' speed along a direction is only its part that way, and the figures that name no direction are of the mean.", "Branches are counted from the lowest at each wavevector.", "The phonons' mesh has 198 wavevectors, and a listed mode's share of the heat is that of all its equivalent wavevectors together. The modes nearest Γ also stand for the longer waves that the mesh misses, so their shares, and those of the lowest frequencies, depend on the mesh.", "Tunnelling between branches is in the conductivity, and is left out of the shares of the heat and of the medians.", "The grains' walls are taken to scatter every phonon. The values by axis within one grain have the bulk crystal's tunnelling.", "An element's sites are numbered in the order in which the structure lists them.", "The heat capacity and the diffusivity too are the vibrations' alone.", "The supercells' electrons are smeared by 0.2 eV, which weakens any anomaly that comes from the Fermi surface.", "Wavevectors q are in the reciprocal axes of the conventional cell."], "values": {"conductivity_W_per_m_K": 8.2, "conductivity_by_axis_W_per_m_K": {"a": 5.0, "b": 5.0, "c": 15}, "isotopically_pure_conductivity_W_per_m_K": 8.2, "conductivity_in_100_nm_grains_W_per_m_K": 5.3, "conductivity_by_axis_within_one_100_nm_grain_W_per_m_K": {"a": 2.8, "b": 2.8, "c": 10}, "frequency_below_which_heat_is_carried_in_100_nm_grains_cm-1": {"50%": 95, "90%": 154}, "percent_of_heat_by_the_lowest_three_branches_in_100_nm_grains": 34, "lattice_thermal_diffusivity_mm2_per_s": 3.6, "isochoric_heat_capacity_MJ_per_m3_K": 2.28, "heat_carriers": {"median_free_path_nm": 36, "median_speed_km_per_s": 2.9, "median_lifetime_ps": 13, "percent_of_heat_capacity_that_carries_half_the_heat": 1.4}, "heat_carriers_along_the_best_direction": {"median_speed_km_per_s": 2.2, "median_lifetime_ps": 11, "percent_of_heat_capacity_that_carries_half_the_heat": 2.2}, "heat_carriers_along_the_worst_direction": {"median_speed_km_per_s": 2.5, "median_lifetime_ps": 19, "percent_of_heat_capacity_that_carries_half_the_heat": 0.24}, "frequency_below_which_heat_is_carried_cm-1": {"50%": 78, "90%": 143}, "percent_of_heat_by_frequency_cm-1": {"0 to 40": 14, "40 to 60": 20, "60 to 80": 19, "80 to 100": 14, "100 to 120": 15, "120 to 140": 8, "140 to 160": 5, "160 to 180": 3, "over 180": 3}, "percent_of_heat_by_branch": {"1": 13, "2": 17, "3": 14, "4": 11, "5": 3, "6": 6, "7 to 87": 36}, "modes_that_carry_the_most_heat": [{"branch": 3, "at": "q = (1/3, 0, 0)", "equivalent_wavevectors": 4, "frequency_cm-1": 41, "speed_km_per_s": 6.0, "lifetime_ps": 50, "percent_of_heat": 6.3}, {"branch": 4, "at": "q = (1/3, 0, 1/11)", "equivalent_wavevectors": 8, "frequency_cm-1": 68, "speed_km_per_s": 5.7, "lifetime_ps": 18, "percent_of_heat": 4.2}, {"branch": 3, "at": "q = (0, 0, 1/11)", "equivalent_wavevectors": 2, "frequency_cm-1": 56, "speed_km_per_s": 6.0, "lifetime_ps": 37, "percent_of_heat": 3.4}, {"branch": 6, "at": "q = (1/3, 1/3, 1/11)", "equivalent_wavevectors": 8, "frequency_cm-1": 78, "speed_km_per_s": 5.2, "lifetime_ps": 19, "percent_of_heat": 3.3}, {"branch": 2, "at": "q = (1/3, 0, 1/11)", "equivalent_wavevectors": 8, "frequency_cm-1": 38, "speed_km_per_s": 3.3, "lifetime_ps": 34, "percent_of_heat": 2.8}, {"branch": 2, "at": "q = (1/3, 0, 0)", "equivalent_wavevectors": 4, "frequency_cm-1": 22, "speed_km_per_s": 3.3, "lifetime_ps": 70, "percent_of_heat": 2.7}, {"branch": 4, "at": "q = (1/3, 1/3, 0)", "equivalent_wavevectors": 4, "frequency_cm-1": 57, "speed_km_per_s": 5.3, "lifetime_ps": 23, "percent_of_heat": 2.1}, {"branch": 1, "at": "q = (1/3, 0, 1/11)", "equivalent_wavevectors": 8, "frequency_cm-1": 37, "speed_km_per_s": 3.3, "lifetime_ps": 23, "percent_of_heat": 1.9}], "heat_capacity_weighted_anharmonic_linewidth_percent_of_frequency": 0.74, "cubic_forces_at_classical_thermal_displacements_percent_of_harmonic": 15, "four_phonon_percent_of_heat_carrying_phonons_scattering": 5, "tunnelling_percent_of_conductivity": 3}, "structure": {"cell": {"a": 16.84, "c": 3.369}, "sites": [["Nb", "2a", 0, 0, 0], ["Nb", "8h", 0.0198, 0.2775, 0], ["Nb", "8h", 0.0816, 0.5497, 0], ["Nb", "8h", 0.1852, 0.3838, 0], ["Nb", "8h", 0.1909, 0.8015, 0], ["Nb", "8h", 0.3656, 0.4516, 0], ["S", "8h", 0.0643, 0.1371, 0], ["S", "8h", 0.2129, 0.6356, 0]], "relaxed_in": "r²SCAN", "starting_structure": "a calculated one from the Materials Project"}, "ground_state": {"method": "r²SCAN", "program": "dft", "energy_above_hull_meV_per_atom": 7, "magnetic_order": "none"}, "notes_on_the_results": {"notes": ["The conductivity would be 5% higher without four-phonon scattering, and 3% lower in the relaxation-time approximation.", "Our own correction for the longest sound waves, which phono3py's mesh samples poorly, gives 13% of the conductivity.", "Tunnelling isn't calculated again for the mean values without four-phonon scattering, with one isotope of each element and in grains, but is held at 0.24 W/(m K).", "By the fitted force constants, the lowest optical mode at Γ is 68 cm⁻¹, moving the atoms mostly perpendicular to c, with 90% of its kinetic energy on Nb (52% on Nb2 and 23% on Nb4) and 10% on S; and the lowest mode of the waves that double the cell, at q = (1/2, 1/2, 0), is 39 cm⁻¹, moving the atoms mostly perpendicular to c, with 87% of its kinetic energy on Nb (26% on Nb6 and 21% on Nb2) and 13% on S. Under 40 cm⁻¹ the fit can be off by tens of cm⁻¹, and can hide a weak instability.", "A separate calculation of its harmonic spectrum, by frozen waves, found no imaginary mode at its own wavevectors."]}, "run_times": {"this_property": ["Drawing of randomly displaced supercells: 2 s on 4 vCPUs (AMD EPYC).", "r²SCAN single point, 54 runs: from 36 s (87 atoms, 12 k-points) to 3.8 min (145 atoms, 18 k-points) on 16 vCPUs, summing to 85 min.", "phono3py and FourPhonon, phonon Boltzmann transport with three-phonon scattering and randomly sampled four-phonon processes, after a fit of force constants to given forces (29 atoms, 198 three-phonon q-points): 5.7 min on 16 vCPUs (AMD EPYC).", "Together these used 24 vCPU-hours."]}}